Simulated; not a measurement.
{"material": "amorphous ScTaO₄ on 4H-SiC", "family": "amorphous insulators on GaN and silicon carbide", "design": {"channel": "4H-SiC", "host": "Sc", "guest": "Ta", "share": 0.5, "nitrogen": 0}, "what": "one periodic stack of amorphous ScTaO₄ and 4H-SiC(0001), with two interfaces", "formula": "Sc16Ta16C120H24O76Si120", "method": "Quenched from the melt with the learned potential PET-MAD, and partly relaxed in r²SCAN with the channel's inner planes held. The barriers use this stack's line-up, HSE06 edges for the channel, and dielectric-dependent PBE0 edges for the vibrating glass. The channel is two mirrored halves, whose backs are capped with hydrogen and face each other across a gap.", "check_against_measurements": {"summary": "Barriers for holes were compared with 18 photoemission values from three groups, mostly of simple oxides on GaN. A change of insulator within one group's values was 0.63 eV off, against 1.03 eV for predicting no change, but among the metal oxides alone it was hardly better than predicting no change. Barriers for electrons failed the same check (1.6 eV off, no better than no change), and oxynitrides, the interface's own dipole and the other properties are unchecked.", "properties": {"barrier for holes": {"bar": "missed, with an error in a change of 0.63 eV, where 0.5 was allowed and predicting no change gives 1.03", "least_change_taken_as_resolved": "0.65 eV"}}, "failed": {"barrier for electrons": "an error in a change of 1.63 eV, against a bar of 0.50 and 1.60 for predicting no change"}}, "known_limit": "Against 12 measured cases on GaN and SiC, ten of this method's conduction edges were within about 0.8 eV, as often high as low. MgO's was about 3 eV too low, and that of an oxide of Al and Ti 1.5 eV too high. So a change in the barrier for electrons between insulators was no better than predicting none.", "caveats": ["By our own rule, a cell is partly crystallised if its cations' strongest Bragg peak is over half a perfect crystal's. Glassy ones have 0.15 to 0.4 of it, and some lie between.", "The hybrid's gaps of these glasses can miss those of real films by about 2 eV either way. Silica's is 9.9 eV against a measured 8.9 (Afanas'ev and Stesmans, 2000), and MgO's barriers on GaN are 2.3 eV for holes and 0.1 for electrons, against a measured 1.2 and 2.8 (Supardan and colleagues, 2019)."], "quench_ps": 13.8, "partly_crystallised": false, "strongest_bragg_peak_of_the_cations": 0.282, "barriers_ev": {"electrons": 0.088, "holes": 2.513}, "r2scan_gap_at_one_k_point_ev": 2.229, "largest_force_left_ev_angstrom": 0.07, "structure_from_learned_potential": {"lattice_angstrom": [[9.228, 5.328, 0.0], [-9.228, 5.328, 0.0], [0.0, 0.0, 43.844]], "sites_fractional": [["Si", 0.0031, 0.5025, 0.6244], ["Si", 0.1719, 0.837, 0.6247], ["Si", 0.0029, 0.9974, 0.625], ["Si", 0.1685, 0.3376, 0.6242], ["Si", 0.3377, 0.6692, 0.6252], ["Si", 0.339, 0.17, 0.6274], ["Si", 0.5033, 0.5043, 0.6244], ["Si", 0.6694, 0.8355, 0.6247], ["Si", 0.5069, 0.0078, 0.6281], ["Si", 0.6691, 0.3366, 0.6257], ["Si", 0.8362, 0.6697, 0.6235], ["Si", 0.8392, 0.1704, 0.6262], ["C", 0.1706, 0.668, 0.6109], ["C", 0.3396, 0.0044, 0.6118], ["C", 0.1697, 0.168, 0.6124], ["C", 0.3361, 0.5031, 0.6103], ["C", 0.5029, 0.8383, 0.6118], ["C", 0.5029, 0.3364, 0.6113], ["C", 0.6697, 0.6702, 0.61], ["C", 0.837, 0.0025, 0.6116], ["C", 0.6718, 0.1704, 0.6119], ["C", 0.8358, 0.5019, 0.6109], ["C", 0.0038, 0.8341, 0.6097], ["C", 0.0009, 0.3354, 0.6102], ["Si", 0.1675, 0.6667, 0.5677], ["Si", 0.335, 0.0012, 0.5684], ["Si", 0.1674, 0.1666, 0.5683], ["Si", 0.3337, 0.5006, 0.5675], ["Si", 0.5001, 0.8346, 0.5682], ["Si", 0.5002, 0.3335, 0.5681], ["Si", 0.667, 0.6673, 0.5673], ["Si", 0.8339, 0.0006, 0.568], ["Si", 0.6673, 0.1671, 0.5683], ["Si", 0.8335, 0.4999, 0.5676], ["Si", 0.0007, 0.8336, 0.5672], ["Si", 0.9995, 0.3334, 0.5675], ["C", 0.1667, 0.5, 0.5534], ["C", 0.3333, 0.8333, 0.5534], ["C", 0.1667, 1.0, 0.5534], ["C", 0.3333, 0.3333, 0.5534], ["C", 0.5, 0.6667, 0.5534], ["C", 0.5, 0.1667, 0.5534], ["C", 0.6667, 0.5, 0.5534], ["C", 0.8333, 0.8333, 0.5534], ["C", 0.6667, 1.0, 0.5534], ["C", 0.8333, 0.3333, 0.5534], ["C", 0.0, 0.6667, 0.5534], ["C", 0.0, 0.1667, 0.5534], ["Si", 0.1667, 0.5, 0.5102], ["Si", 0.3333, 0.8333, 0.5102], ["Si", 0.1667, 1.0, 0.5102], ["Si", 0.3333, 0.3333, 0.5102], ["Si", 0.5, 0.6667, 0.5102], ["Si", 0.5, 0.1667, 0.5102], ["Si", 0.6667, 0.5, 0.5102], ["Si", 0.8333, 0.8333, 0.5102], ["Si", 0.6667, 1.0, 0.5102], ["Si", 0.8333, 0.3333, 0.5102], ["Si", 0.0, 0.6667, 0.5102], ["Si", 0.0, 0.1667, 0.5102], ["C", 0.1667, 0.6667, 0.4958], ["C", 0.3333, 0.0, 0.4958], ["C", 0.1667, 0.1667, 0.4958], ["C", 0.3333, 0.5, 0.4958], ["C", 0.5, 0.8333, 0.4958], ["C", 0.5, 0.3333, 0.4958], ["C", 0.6667, 0.6667, 0.4958], ["C", 0.8333, 0.0, 0.4958], ["C", 0.6667, 0.1667, 0.4958], ["C", 0.8333, 0.5, 0.4958], ["C", 0.0, 0.8333, 0.4958], ["C", 0.0, 0.3333, 0.4958], ["Si", 0.1667, 0.6667, 0.4527], ["Si", 0.3333, 0.0, 0.4527], ["Si", 0.1667, 0.1667, 0.4527], ["Si", 0.3333, 0.5, 0.4527], ["Si", 0.5, 0.8333, 0.4527], ["Si", 0.5, 0.3333, 0.4527], ["Si", 0.6667, 0.6667, 0.4527], ["Si", 0.8333, 0.0, 0.4527], ["Si", 0.6667, 0.1667, 0.4527], ["Si", 0.8333, 0.5, 0.4527], ["Si", 0.0, 0.8333, 0.4527], ["Si", 0.0, 0.3333, 0.4527], ["C", 1.0, 0.5, 0.4385], ["C", 0.1667, 0.8333, 0.4385], ["C", 0.0, 0.0, 0.4385], ["C", 0.1667, 0.3333, 0.4385], ["C", 0.3333, 0.6667, 0.4385], ["C", 0.3333, 0.1667, 0.4385], ["C", 0.5, 0.5, 0.4385], ["C", 0.6667, 0.8333, 0.4385], ["C", 0.5, 1.0, 0.4385], ["C", 0.6667, 0.3333, 0.4385], ["C", 0.8333, 0.6667, 0.4385], ["C", 0.8333, 0.1667, 0.4385], ["Si", 1.0, 0.5, 0.3953], ["Si", 0.1667, 0.8333, 0.3953], ["Si", 0.0, 0.0, 0.3953], ["Si", 0.1667, 0.3333, 0.3953], ["Si", 0.3333, 0.6667, 0.3953], ["Si", 0.3333, 0.1667, 0.3953], ["Si", 0.5, 0.5, 0.3953], ["Si", 0.6667, 0.8333, 0.3953], ["Si", 0.5, 1.0, 0.3953], ["Si", 0.6667, 0.3333, 0.3953], ["Si", 0.8333, 0.6667, 0.3953], ["Si", 0.8333, 0.1667, 0.3953], ["C", 0.1667, 0.6667, 0.3809], ["C", 0.3333, 0.0, 0.3809], ["C", 0.1667, 0.1667, 0.3809], ["C", 0.3333, 0.5, 0.3809], ["C", 0.5, 0.8333, 0.3809], ["C", 0.5, 0.3333, 0.3809], ["C", 0.6667, 0.6667, 0.3809], ["C", 0.8333, 0.0, 0.3809], ["C", 0.6667, 0.1667, 0.3809], ["C", 0.8333, 0.5, 0.3809], ["C", 0.0, 0.8333, 0.3809], ["C", 0.0, 0.3333, 0.3809], ["H", 0.1667, 0.6667, 0.3565], ["H", 0.3333, 0.0, 0.3565], ["H", 0.1667, 0.1667, 0.3565], ["H", 0.3333, 0.5, 0.3565], ["H", 0.5, 0.8333, 0.3565], ["H", 0.5, 0.3333, 0.3565], ["H", 0.6667, 0.6667, 0.3565], ["H", 0.8333, 0.0, 0.3565], ["H", 0.6667, 0.1667, 0.3565], ["H", 0.8333, 0.5, 0.3565], ["H", 0.0, 0.8333, 0.3565], ["H", 0.0, 0.3333, 0.3565], ["Si", 0.9991, 0.5028, 0.9992], ["Si", 0.166, 0.8344, 0.9985], ["Si", 0.9947, 0.9993, 0.9993], ["Si", 0.1624, 0.3298, 0.999], ["Si", 0.3295, 0.6646, 0.9995], ["Si", 0.3321, 0.1666, 0.9997], ["Si", 0.4961, 0.4996, 0.9986], ["Si", 0.6587, 0.8284, 0.9995], ["Si", 0.4971, 0.9993, 0.9999], ["Si", 0.6663, 0.3318, 0.0017], ["Si", 0.8298, 0.6657, 0.9985], ["Si", 0.8293, 0.1666, 0.0008], ["C", 0.1655, 0.6672, 0.0139], ["C", 0.331, 0.9997, 0.0141], ["C", 0.1627, 0.1647, 0.0139], ["C", 0.3292, 0.4974, 0.0135], ["C", 0.4953, 0.8307, 0.0141], ["C", 0.499, 0.335, 0.0139], ["C", 0.6635, 0.6646, 0.0137], ["C", 0.8273, 0.9975, 0.0138], ["C", 0.6641, 0.1646, 0.0155], ["C", 0.8329, 0.5021, 0.0142], ["C", 0.9971, 0.8327, 0.0129], ["C", 0.9982, 0.3339, 0.0136], ["Si", 0.1667, 0.6669, 0.057], ["Si", 0.3327, 0.9998, 0.0571], ["Si", 0.1659, 0.1662, 0.0571], ["Si", 0.3325, 0.4993, 0.057], ["Si", 0.4991, 0.8328, 0.0572], ["Si", 0.4997, 0.334, 0.0571], ["Si", 0.6662, 0.666, 0.057], ["Si", 0.832, 0.9993, 0.0572], ["Si", 0.6662, 0.1661, 0.0579], ["Si", 0.8337, 0.501, 0.0572], ["Si", 0.9996, 0.8332, 0.0567], ["Si", 0.0, 0.3337, 0.0571], ["C", 0.1667, 0.5, 0.0717], ["C", 0.3333, 0.8333, 0.0717], ["C", 0.1667, 1.0, 0.0717], ["C", 0.3333, 0.3333, 0.0717], ["C", 0.5, 0.6667, 0.0717], ["C", 0.5, 0.1667, 0.0717], ["C", 0.6667, 0.5, 0.0717], ["C", 0.8333, 0.8333, 0.0717], ["C", 0.6667, 1.0, 0.0717], ["C", 0.8333, 0.3333, 0.0717], ["C", 0.0, 0.6667, 0.0717], ["C", 0.0, 0.1667, 0.0717], ["Si", 0.1667, 0.5, 0.1149], ["Si", 0.3333, 0.8333, 0.1149], ["Si", 0.1667, 1.0, 0.1149], ["Si", 0.3333, 0.3333, 0.1149], ["Si", 0.5, 0.6667, 0.1149], ["Si", 0.5, 0.1667, 0.1149], ["Si", 0.6667, 0.5, 0.1149], ["Si", 0.8333, 0.8333, 0.1149], ["Si", 0.6667, 1.0, 0.1149], ["Si", 0.8333, 0.3333, 0.1149], ["Si", 0.0, 0.6667, 0.1149], ["Si", 0.0, 0.1667, 0.1149], ["C", 0.1667, 0.6667, 0.1292], ["C", 0.3333, 0.0, 0.1292], ["C", 0.1667, 0.1667, 0.1292], ["C", 0.3333, 0.5, 0.1292], ["C", 0.5, 0.8333, 0.1292], ["C", 0.5, 0.3333, 0.1292], ["C", 0.6667, 0.6667, 0.1292], ["C", 0.8333, 0.0, 0.1292], ["C", 0.6667, 0.1667, 0.1292], ["C", 0.8333, 0.5, 0.1292], ["C", 0.0, 0.8333, 0.1292], ["C", 0.0, 0.3333, 0.1292], ["Si", 0.1667, 0.6667, 0.1723], ["Si", 0.3333, 0.0, 0.1723], ["Si", 0.1667, 0.1667, 0.1723], ["Si", 0.3333, 0.5, 0.1723], ["Si", 0.5, 0.8333, 0.1723], ["Si", 0.5, 0.3333, 0.1723], ["Si", 0.6667, 0.6667, 0.1723], ["Si", 0.8333, 0.0, 0.1723], ["Si", 0.6667, 0.1667, 0.1723], ["Si", 0.8333, 0.5, 0.1723], ["Si", 0.0, 0.8333, 0.1723], ["Si", 0.0, 0.3333, 0.1723], ["C", 1.0, 0.5, 0.1865], ["C", 0.1667, 0.8333, 0.1865], ["C", 0.0, 0.0, 0.1865], ["C", 0.1667, 0.3333, 0.1865], ["C", 0.3333, 0.6667, 0.1865], ["C", 0.3333, 0.1667, 0.1865], ["C", 0.5, 0.5, 0.1865], ["C", 0.6667, 0.8333, 0.1865], ["C", 0.5, 1.0, 0.1865], ["C", 0.6667, 0.3333, 0.1865], ["C", 0.8333, 0.6667, 0.1865], ["C", 0.8333, 0.1667, 0.1865], ["Si", 1.0, 0.5, 0.2297], ["Si", 0.1667, 0.8333, 0.2297], ["Si", 0.0, 0.0, 0.2297], ["Si", 0.1667, 0.3333, 0.2297], ["Si", 0.3333, 0.6667, 0.2297], ["Si", 0.3333, 0.1667, 0.2297], ["Si", 0.5, 0.5, 0.2297], ["Si", 0.6667, 0.8333, 0.2297], ["Si", 0.5, 1.0, 0.2297], ["Si", 0.6667, 0.3333, 0.2297], ["Si", 0.8333, 0.6667, 0.2297], ["Si", 0.8333, 0.1667, 0.2297], ["C", 0.1667, 0.6667, 0.2441], ["C", 0.3333, 0.0, 0.2441], ["C", 0.1667, 0.1667, 0.2441], ["C", 0.3333, 0.5, 0.2441], ["C", 0.5, 0.8333, 0.2441], ["C", 0.5, 0.3333, 0.2441], ["C", 0.6667, 0.6667, 0.2441], ["C", 0.8333, 0.0, 0.2441], ["C", 0.6667, 0.1667, 0.2441], ["C", 0.8333, 0.5, 0.2441], ["C", 0.0, 0.8333, 0.2441], ["C", 0.0, 0.3333, 0.2441], ["H", 0.1667, 0.6667, 0.2685], ["H", 0.3333, 0.0, 0.2685], ["H", 0.1667, 0.1667, 0.2685], ["H", 0.3333, 0.5, 0.2685], ["H", 0.5, 0.8333, 0.2685], ["H", 0.5, 0.3333, 0.2685], ["H", 0.6667, 0.6667, 0.2685], ["H", 0.8333, 0.0, 0.2685], ["H", 0.6667, 0.1667, 0.2685], ["H", 0.8333, 0.5, 0.2685], ["H", 0.0, 0.8333, 0.2685], ["H", 0.0, 0.3333, 0.2685], ["O", 0.9536, 0.8724, 0.8953], ["O", 0.5368, 0.0402, 0.8977], ["O", 0.3989, 0.0258, 0.8475], ["Sc", 0.2234, 0.9195, 0.8189], ["Ta", 0.6843, 0.1394, 0.7676], ["Ta", 0.9086, 0.8257, 0.6935], ["O", 0.4434, 0.4039, 0.7691], ["O", 0.0043, 0.5028, 0.6628], ["Sc", 0.955, 0.6987, 0.8735], ["Sc", 0.7763, 0.9244, 0.871], ["Ta", 0.5053, 0.6721, 0.6892], ["O", 0.6001, 0.2519, 0.784], ["O", 0.3287, 0.6606, 0.9614], ["O", 0.6503, 0.709, 0.7763], ["O", 0.2743, 0.8215, 0.7239], ["O", 0.8275, 0.025, 0.9128], ["O", 0.2036, 0.8614, 0.8899], ["O", 0.3467, 0.6728, 0.6638], ["O", 0.1502, 0.3431, 0.8318], ["Ta", 0.9771, 0.0721, 0.7454], ["Ta", 0.6061, 0.5466, 0.8451], ["O", 0.4461, 0.5955, 0.8323], ["O", 0.1729, 0.8312, 0.6613], ["Sc", 0.8076, 0.4901, 0.6949], ["Sc", 0.2382, 0.4254, 0.7465], ["Sc", 0.6826, 0.0164, 0.6974], ["O", 0.8674, 0.3546, 0.7109], ["O", 0.6443, 0.8066, 0.9619], ["O", 0.8544, 0.2611, 0.7952], ["O", 0.8316, 0.1747, 0.9627], ["O", 0.989, 0.6044, 0.9075], ["O", 0.7236, 0.5524, 0.8135], ["Ta", 0.1726, 0.0267, 0.8901], ["Ta", 0.9812, 0.1971, 0.9312], ["Sc", 0.824, 0.8407, 0.9353], ["O", 0.155, 0.3507, 0.6606], ["O", 0.1625, 0.5109, 0.7138], ["O", 0.4351, 0.5414, 0.7241], ["Ta", 0.0195, 0.3431, 0.6914], ["Sc", 0.8215, 0.4893, 0.9351], ["O", 0.5068, 0.0056, 0.9633], ["O", 0.974, 0.9987, 0.9621], ["O", 0.1686, 0.8298, 0.9615], ["O", 0.5311, 0.0317, 0.6658], ["O", 0.8343, 0.6703, 0.661], ["O", 0.8438, 0.953, 0.7111], ["O", 0.8137, 0.6219, 0.7593], ["O", 0.641, 0.753, 0.9049], ["O", 0.2453, 0.5511, 0.7831], ["Ta", 0.6196, 0.5577, 0.7452], ["O", 0.0014, 0.5155, 0.9618], ["O", 0.5786, 0.8845, 0.854], ["O", 0.3621, 0.1763, 0.8999], ["O", 0.3856, 0.4905, 0.9074], ["O", 0.1142, 0.2296, 0.7717], ["O", 0.1412, 0.0412, 0.8497], ["Sc", 0.5838, 0.7982, 0.81], ["O", 0.4953, 0.3527, 0.8485], ["O", 0.8258, 0.1163, 0.7449], ["O", 0.0721, 0.812, 0.7771], ["O", 0.3362, 0.179, 0.9632], ["Ta", 0.4149, 0.2145, 0.7742], ["O", 0.4811, 0.5045, 0.9607], ["O", 0.821, 0.6634, 0.9602], ["Sc", 0.1706, 0.6921, 0.933], ["O", 0.6638, 0.8329, 0.6625], ["O", 0.3435, 0.1342, 0.7347], ["O", 0.1539, 0.3172, 0.9609], ["Ta", 0.4727, 0.6577, 0.9295], ["O", 0.7502, 0.7931, 0.8317], ["O", 0.0645, 0.9593, 0.7262], ["O", 0.9323, 0.9579, 0.7839], ["O", 0.669, 0.3417, 0.6635], ["O", 0.3626, 0.7359, 0.9054], ["Sc", 0.3306, 0.3063, 0.9324], ["O", 0.9015, 0.1099, 0.8446], ["O", 0.737, 0.2655, 0.8514], ["O", 0.6998, 0.6807, 0.7086], ["O", 0.6786, 0.3244, 0.9093], ["O", 0.5047, 0.5277, 0.6611], ["O", 0.0856, 0.2412, 0.7171], ["O", 0.5372, 0.8281, 0.7129], ["Sc", 0.5034, 0.1943, 0.6938], ["O", 0.5995, 0.9684, 0.7875], ["O", 0.3569, 0.1748, 0.6642], ["O", 0.9933, 0.9656, 0.662], ["Sc", 0.5511, 0.2252, 0.8738], ["O", 0.2924, 0.7498, 0.8356], ["Ta", 0.4163, 0.885, 0.8723], ["Ta", 0.2375, 0.5476, 0.8245], ["Sc", 0.1657, 0.6891, 0.6901], ["O", 0.1263, 0.161, 0.9116], ["O", 0.7371, 0.5895, 0.8768], ["Sc", 0.6472, 0.1535, 0.9363], ["O", 0.6805, 0.3275, 0.965], ["O", 0.0407, 0.5005, 0.838], ["O", 0.349, 0.9839, 0.7788], ["O", 0.5975, 0.1146, 0.7275], ["O", 0.8537, 0.1764, 0.6643], ["O", 0.971, 0.3199, 0.9057], ["O", 0.6175, 0.4003, 0.7217], ["Sc", 0.083, 0.1438, 0.8162], ["Ta", 0.2099, 0.9175, 0.7464], ["O", 0.265, 0.1355, 0.8023], ["Ta", 0.9045, 0.2931, 0.8362], ["Ta", 0.8634, 0.7455, 0.7954], ["O", 0.995, 0.7701, 0.8291], ["O", 0.9802, 0.6976, 0.7078]]}, "structure_after_r2scan": {"lattice_angstrom": [[9.228, 5.328, 0.0], [-9.228, 5.328, 0.0], [0.0, 0.0, 43.844]], "sites_fractional": [["Si", 0.0026, 0.5009, 0.6245], ["Si", 0.1715, 0.8356, 0.6248], ["Si", 0.0022, 0.9956, 0.625], ["Si", 0.1681, 0.3359, 0.6242], ["Si", 0.3372, 0.6676, 0.6249], ["Si", 0.3385, 0.1684, 0.6273], ["Si", 0.5026, 0.5026, 0.6244], ["Si", 0.6688, 0.8335, 0.6246], ["Si", 0.5065, 0.0062, 0.628], ["Si", 0.6685, 0.3351, 0.6257], ["Si", 0.8355, 0.668, 0.6236], ["Si", 0.8387, 0.1685, 0.6261], ["C", 0.1701, 0.6669, 0.611], ["C", 0.3389, 0.0029, 0.6118], ["C", 0.169, 0.1666, 0.6125], ["C", 0.3355, 0.5013, 0.6103], ["C", 0.5027, 0.8369, 0.6119], ["C", 0.5024, 0.3352, 0.6113], ["C", 0.6694, 0.6685, 0.61], ["C", 0.8364, 0.0008, 0.6117], ["C", 0.6714, 0.1691, 0.6119], ["C", 0.8354, 0.5006, 0.6111], ["C", 0.0034, 0.8328, 0.6099], ["C", 0.0007, 0.3341, 0.6103], ["Si", 0.1674, 0.6665, 0.5677], ["Si", 0.3349, 0.0008, 0.5684], ["Si", 0.1673, 0.1662, 0.5683], ["Si", 0.3335, 0.5003, 0.5675], ["Si", 0.5001, 0.8344, 0.5682], ["Si", 0.5002, 0.3333, 0.5681], ["Si", 0.667, 0.667, 0.5673], ["Si", 0.8337, 0.0002, 0.568], ["Si", 0.6673, 0.1669, 0.5683], ["Si", 0.8334, 0.4996, 0.5677], ["Si", 0.0006, 0.8333, 0.5673], ["Si", 0.9994, 0.3332, 0.5675], ["C", 0.1667, 0.5, 0.5534], ["C", 0.3333, 0.8333, 0.5534], ["C", 0.1667, 1.0, 0.5534], ["C", 0.3333, 0.3333, 0.5534], ["C", 0.5, 0.6667, 0.5534], ["C", 0.5, 0.1667, 0.5534], ["C", 0.6667, 0.5, 0.5534], ["C", 0.8333, 0.8333, 0.5534], ["C", 0.6667, 1.0, 0.5534], ["C", 0.8333, 0.3333, 0.5534], ["C", 0.0, 0.6667, 0.5534], ["C", 0.0, 0.1667, 0.5534], ["Si", 0.1667, 0.5, 0.5102], ["Si", 0.3333, 0.8333, 0.5102], ["Si", 0.1667, 1.0, 0.5102], ["Si", 0.3333, 0.3333, 0.5102], ["Si", 0.5, 0.6667, 0.5102], ["Si", 0.5, 0.1667, 0.5102], ["Si", 0.6667, 0.5, 0.5102], ["Si", 0.8333, 0.8333, 0.5102], ["Si", 0.6667, 1.0, 0.5102], ["Si", 0.8333, 0.3333, 0.5102], ["Si", 0.0, 0.6667, 0.5102], ["Si", 0.0, 0.1667, 0.5102], ["C", 0.1667, 0.6667, 0.4958], ["C", 0.3333, 0.0, 0.4958], ["C", 0.1667, 0.1667, 0.4958], ["C", 0.3333, 0.5, 0.4958], ["C", 0.5, 0.8333, 0.4958], ["C", 0.5, 0.3333, 0.4958], ["C", 0.6667, 0.6667, 0.4958], ["C", 0.8333, 0.0, 0.4958], ["C", 0.6667, 0.1667, 0.4958], ["C", 0.8333, 0.5, 0.4958], ["C", 0.0, 0.8333, 0.4958], ["C", 0.0, 0.3333, 0.4958], ["Si", 0.1667, 0.6667, 0.4527], ["Si", 0.3333, 0.0, 0.4527], ["Si", 0.1667, 0.1667, 0.4527], ["Si", 0.3333, 0.5, 0.4527], ["Si", 0.5, 0.8333, 0.4527], ["Si", 0.5, 0.3333, 0.4527], ["Si", 0.6667, 0.6667, 0.4527], ["Si", 0.8333, 0.0, 0.4527], ["Si", 0.6667, 0.1667, 0.4527], ["Si", 0.8333, 0.5, 0.4527], ["Si", 0.0, 0.8333, 0.4527], ["Si", 0.0, 0.3333, 0.4527], ["C", 1.0, 0.5, 0.4385], ["C", 0.1667, 0.8333, 0.4385], ["C", 0.0, 0.0, 0.4385], ["C", 0.1667, 0.3333, 0.4385], ["C", 0.3333, 0.6667, 0.4385], ["C", 0.3333, 0.1667, 0.4385], ["C", 0.5, 0.5, 0.4385], ["C", 0.6667, 0.8333, 0.4385], ["C", 0.5, 1.0, 0.4385], ["C", 0.6667, 0.3333, 0.4385], ["C", 0.8333, 0.6667, 0.4385], ["C", 0.8333, 0.1667, 0.4385], ["Si", 1.0, 0.5, 0.3953], ["Si", 0.1667, 0.8333, 0.3953], ["Si", 0.0, 0.0, 0.3953], ["Si", 0.1667, 0.3333, 0.3953], ["Si", 0.3333, 0.6667, 0.3953], ["Si", 0.3333, 0.1667, 0.3953], ["Si", 0.5, 0.5, 0.3953], ["Si", 0.6667, 0.8333, 0.3953], ["Si", 0.5, 1.0, 0.3953], ["Si", 0.6667, 0.3333, 0.3953], ["Si", 0.8333, 0.6667, 0.3953], ["Si", 0.8333, 0.1667, 0.3953], ["C", 0.1667, 0.6667, 0.3809], ["C", 0.3333, 0.0, 0.3809], ["C", 0.1667, 0.1667, 0.3809], ["C", 0.3333, 0.5, 0.3809], ["C", 0.5, 0.8333, 0.3809], ["C", 0.5, 0.3333, 0.3809], ["C", 0.6667, 0.6667, 0.3809], ["C", 0.8333, 0.0, 0.3809], ["C", 0.6667, 0.1667, 0.3809], ["C", 0.8333, 0.5, 0.3809], ["C", 0.0, 0.8333, 0.3809], ["C", 0.0, 0.3333, 0.3809], ["H", 0.1667, 0.6667, 0.3565], ["H", 0.3333, 0.0, 0.3565], ["H", 0.1667, 0.1667, 0.3565], ["H", 0.3333, 0.5, 0.3565], ["H", 0.5, 0.8333, 0.3565], ["H", 0.5, 0.3333, 0.3565], ["H", 0.6667, 0.6667, 0.3565], ["H", 0.8333, 0.0, 0.3565], ["H", 0.6667, 0.1667, 0.3565], ["H", 0.8333, 0.5, 0.3565], ["H", 0.0, 0.8333, 0.3565], ["H", 0.0, 0.3333, 0.3565], ["Si", 0.9984, 0.5013, 0.9994], ["Si", 0.1653, 0.8334, 0.9986], ["Si", 0.9943, 0.9986, 0.9994], ["Si", 0.162, 0.3288, 0.9991], ["Si", 0.3292, 0.6637, 0.9999], ["Si", 0.3315, 0.1654, 1.0], ["Si", 0.4957, 0.4988, 0.9991], ["Si", 0.6584, 0.8277, 0.9999], ["Si", 0.4962, 0.9979, 0.0002], ["Si", 0.6649, 0.3308, 0.0018], ["Si", 0.8291, 0.6646, 0.9989], ["Si", 0.8293, 0.1663, 0.0006], ["C", 0.1649, 0.6663, 0.0139], ["C", 0.3303, 0.9987, 0.0141], ["C", 0.1625, 0.164, 0.0139], ["C", 0.3287, 0.4965, 0.0135], ["C", 0.4951, 0.8299, 0.0142], ["C", 0.4983, 0.334, 0.0141], ["C", 0.6632, 0.664, 0.0138], ["C", 0.827, 0.9974, 0.0137], ["C", 0.6639, 0.164, 0.0153], ["C", 0.8321, 0.5007, 0.0142], ["C", 0.9968, 0.8321, 0.0129], ["C", 0.9979, 0.3331, 0.0135], ["Si", 0.1665, 0.6667, 0.0571], ["Si", 0.3325, 0.9995, 0.0571], ["Si", 0.1657, 0.1659, 0.0571], ["Si", 0.3323, 0.499, 0.057], ["Si", 0.499, 0.8326, 0.0573], ["Si", 0.4997, 0.3338, 0.0572], ["Si", 0.6661, 0.6658, 0.0571], ["Si", 0.8318, 0.9993, 0.0571], ["Si", 0.6662, 0.1658, 0.0578], ["Si", 0.8335, 0.5007, 0.0573], ["Si", 0.9995, 0.8331, 0.0567], ["Si", 0.9999, 0.3335, 0.0571], ["C", 0.1667, 0.5, 0.0717], ["C", 0.3333, 0.8333, 0.0717], ["C", 0.1667, 1.0, 0.0717], ["C", 0.3333, 0.3333, 0.0717], ["C", 0.5, 0.6667, 0.0717], ["C", 0.5, 0.1667, 0.0717], ["C", 0.6667, 0.5, 0.0717], ["C", 0.8333, 0.8333, 0.0717], ["C", 0.6667, 1.0, 0.0717], ["C", 0.8333, 0.3333, 0.0717], ["C", 0.0, 0.6667, 0.0717], ["C", 0.0, 0.1667, 0.0717], ["Si", 0.1667, 0.5, 0.1149], ["Si", 0.3333, 0.8333, 0.1149], ["Si", 0.1667, 1.0, 0.1149], ["Si", 0.3333, 0.3333, 0.1149], ["Si", 0.5, 0.6667, 0.1149], ["Si", 0.5, 0.1667, 0.1149], ["Si", 0.6667, 0.5, 0.1149], ["Si", 0.8333, 0.8333, 0.1149], ["Si", 0.6667, 1.0, 0.1149], ["Si", 0.8333, 0.3333, 0.1149], ["Si", 0.0, 0.6667, 0.1149], ["Si", 0.0, 0.1667, 0.1149], ["C", 0.1667, 0.6667, 0.1292], ["C", 0.3333, 0.0, 0.1292], ["C", 0.1667, 0.1667, 0.1292], ["C", 0.3333, 0.5, 0.1292], ["C", 0.5, 0.8333, 0.1292], ["C", 0.5, 0.3333, 0.1292], ["C", 0.6667, 0.6667, 0.1292], ["C", 0.8333, 0.0, 0.1292], ["C", 0.6667, 0.1667, 0.1292], ["C", 0.8333, 0.5, 0.1292], ["C", 0.0, 0.8333, 0.1292], ["C", 0.0, 0.3333, 0.1292], ["Si", 0.1667, 0.6667, 0.1723], ["Si", 0.3333, 0.0, 0.1723], ["Si", 0.1667, 0.1667, 0.1723], ["Si", 0.3333, 0.5, 0.1723], ["Si", 0.5, 0.8333, 0.1723], ["Si", 0.5, 0.3333, 0.1723], ["Si", 0.6667, 0.6667, 0.1723], ["Si", 0.8333, 0.0, 0.1723], ["Si", 0.6667, 0.1667, 0.1723], ["Si", 0.8333, 0.5, 0.1723], ["Si", 0.0, 0.8333, 0.1723], ["Si", 0.0, 0.3333, 0.1723], ["C", 1.0, 0.5, 0.1865], ["C", 0.1667, 0.8333, 0.1865], ["C", 0.0, 0.0, 0.1865], ["C", 0.1667, 0.3333, 0.1865], ["C", 0.3333, 0.6667, 0.1865], ["C", 0.3333, 0.1667, 0.1865], ["C", 0.5, 0.5, 0.1865], ["C", 0.6667, 0.8333, 0.1865], ["C", 0.5, 1.0, 0.1865], ["C", 0.6667, 0.3333, 0.1865], ["C", 0.8333, 0.6667, 0.1865], ["C", 0.8333, 0.1667, 0.1865], ["Si", 1.0, 0.5, 0.2297], ["Si", 0.1667, 0.8333, 0.2297], ["Si", 0.0, 0.0, 0.2297], ["Si", 0.1667, 0.3333, 0.2297], ["Si", 0.3333, 0.6667, 0.2297], ["Si", 0.3333, 0.1667, 0.2297], ["Si", 0.5, 0.5, 0.2297], ["Si", 0.6667, 0.8333, 0.2297], ["Si", 0.5, 1.0, 0.2297], ["Si", 0.6667, 0.3333, 0.2297], ["Si", 0.8333, 0.6667, 0.2297], ["Si", 0.8333, 0.1667, 0.2297], ["C", 0.1667, 0.6667, 0.2441], ["C", 0.3333, 0.0, 0.2441], ["C", 0.1667, 0.1667, 0.2441], ["C", 0.3333, 0.5, 0.2441], ["C", 0.5, 0.8333, 0.2441], ["C", 0.5, 0.3333, 0.2441], ["C", 0.6667, 0.6667, 0.2441], ["C", 0.8333, 0.0, 0.2441], ["C", 0.6667, 0.1667, 0.2441], ["C", 0.8333, 0.5, 0.2441], ["C", 0.0, 0.8333, 0.2441], ["C", 0.0, 0.3333, 0.2441], ["H", 0.1667, 0.6667, 0.2685], ["H", 0.3333, 0.0, 0.2685], ["H", 0.1667, 0.1667, 0.2685], ["H", 0.3333, 0.5, 0.2685], ["H", 0.5, 0.8333, 0.2685], ["H", 0.5, 0.3333, 0.2685], ["H", 0.6667, 0.6667, 0.2685], ["H", 0.8333, 0.0, 0.2685], ["H", 0.6667, 0.1667, 0.2685], ["H", 0.8333, 0.5, 0.2685], ["H", 0.0, 0.8333, 0.2685], ["H", 0.0, 0.3333, 0.2685], ["O", 0.9531, 0.868, 0.8954], ["O", 0.5357, 0.035, 0.8983], ["O", 0.4008, 0.0203, 0.8476], ["Sc", 0.2272, 0.916, 0.8191], ["Ta", 0.6843, 0.1355, 0.7685], ["Ta", 0.9072, 0.8225, 0.6933], ["O", 0.4411, 0.3979, 0.7685], ["O", 0.0039, 0.5001, 0.6629], ["Sc", 0.9551, 0.6942, 0.874], ["Sc", 0.7793, 0.9197, 0.8718], ["Ta", 0.5039, 0.6694, 0.6889], ["O", 0.5966, 0.2459, 0.7843], ["O", 0.3283, 0.6584, 0.9616], ["O", 0.6435, 0.6997, 0.7769], ["O", 0.2731, 0.8126, 0.7242], ["O", 0.8281, 0.0219, 0.9129], ["O", 0.204, 0.8566, 0.8898], ["O", 0.3459, 0.6702, 0.6637], ["O", 0.1502, 0.3366, 0.8323], ["Ta", 0.9761, 0.0669, 0.7458], ["Ta", 0.6082, 0.5436, 0.8457], ["O", 0.4463, 0.5894, 0.8328], ["O", 0.1727, 0.8294, 0.6615], ["Sc", 0.8064, 0.4858, 0.6951], ["Sc", 0.2379, 0.4206, 0.7465], ["Sc", 0.6809, 0.0142, 0.6977], ["O", 0.8664, 0.3492, 0.7108], ["O", 0.6441, 0.8052, 0.9621], ["O", 0.854, 0.2558, 0.7965], ["O", 0.8324, 0.1763, 0.9622], ["O", 0.9878, 0.5998, 0.9079], ["O", 0.7282, 0.5481, 0.8146], ["Ta", 0.1739, 0.022, 0.8906], ["Ta", 0.9827, 0.1948, 0.931], ["Sc", 0.8236, 0.8377, 0.9361], ["O", 0.1558, 0.3481, 0.6608], ["O", 0.1622, 0.5065, 0.7136], ["O", 0.4347, 0.539, 0.7238], ["Ta", 0.0195, 0.3391, 0.6912], ["Sc", 0.8194, 0.4874, 0.9357], ["O", 0.5045, 0.0013, 0.9635], ["O", 0.9733, 0.998, 0.9621], ["O", 0.1666, 0.827, 0.9614], ["O", 0.5296, 0.0282, 0.6659], ["O", 0.8332, 0.667, 0.6612], ["O", 0.8435, 0.95, 0.7112], ["O", 0.8115, 0.6171, 0.7598], ["O", 0.6409, 0.748, 0.9056], ["O", 0.2441, 0.5428, 0.7833], ["Ta", 0.6176, 0.5546, 0.7455], ["O", 1.0, 0.5131, 0.9618], ["O", 0.5815, 0.88, 0.8549], ["O", 0.3632, 0.1725, 0.9], ["O", 0.3848, 0.4869, 0.9078], ["O", 0.1166, 0.2227, 0.7718], ["O", 0.1439, 0.0375, 0.8503], ["Sc", 0.5836, 0.7936, 0.8108], ["O", 0.4993, 0.3493, 0.8486], ["O", 0.8248, 0.1094, 0.7463], ["O", 0.0705, 0.8047, 0.7769], ["O", 0.3362, 0.1762, 0.9634], ["Ta", 0.4125, 0.2082, 0.7737], ["O", 0.4817, 0.5032, 0.9609], ["O", 0.8205, 0.6618, 0.9604], ["Sc", 0.1691, 0.687, 0.9339], ["O", 0.6631, 0.8289, 0.6626], ["O", 0.34, 0.1261, 0.7344], ["O", 0.153, 0.3157, 0.9608], ["Ta", 0.4721, 0.6532, 0.9303], ["O", 0.75, 0.7859, 0.832], ["O", 0.062, 0.9534, 0.7266], ["O", 0.9304, 0.9499, 0.7841], ["O", 0.6682, 0.339, 0.6635], ["O", 0.3627, 0.7315, 0.9057], ["Sc", 0.3304, 0.3027, 0.9329], ["O", 0.9034, 0.1021, 0.8446], ["O", 0.7398, 0.2565, 0.8528], ["O", 0.6993, 0.6781, 0.709], ["O", 0.6806, 0.3209, 0.9092], ["O", 0.5034, 0.524, 0.6612], ["O", 0.0807, 0.2353, 0.7173], ["O", 0.5367, 0.8252, 0.7129], ["Sc", 0.502, 0.1903, 0.6933], ["O", 0.5998, 0.965, 0.7884], ["O", 0.3564, 0.1723, 0.6641], ["O", 0.9924, 0.9633, 0.6622], ["Sc", 0.5521, 0.2199, 0.8741], ["O", 0.2975, 0.7446, 0.8358], ["Ta", 0.4182, 0.8798, 0.8728], ["Ta", 0.238, 0.5413, 0.8247], ["Sc", 0.165, 0.6856, 0.6896], ["O", 0.127, 0.1545, 0.9125], ["O", 0.7371, 0.5857, 0.8777], ["Sc", 0.6435, 0.1507, 0.9372], ["O", 0.6767, 0.3259, 0.9649], ["O", 0.0422, 0.4955, 0.8382], ["O", 0.3479, 0.9776, 0.7784], ["O", 0.5985, 0.1114, 0.7281], ["O", 0.8533, 0.1736, 0.6643], ["O", 0.9811, 0.3144, 0.9032], ["O", 0.6174, 0.3968, 0.7219], ["Sc", 0.0853, 0.1382, 0.8167], ["Ta", 0.2077, 0.9091, 0.7462], ["O", 0.2664, 0.1295, 0.8026], ["Ta", 0.9079, 0.287, 0.8375], ["Ta", 0.8654, 0.7395, 0.796], ["O", 0.9988, 0.7664, 0.8293], ["O", 0.9795, 0.6942, 0.7079]]}, "definitions": "The barrier for holes is the channel's valence edge less the insulator's, and that for electrons is the insulator's conduction edge less the channel's. By our own rule, the glass's valence edge passes over one filled level for every 20 anions, which in oxides usually puts it 0.2 to 0.7 eV under the highest, and with nitrogen can put it further. Its conduction edge passes over up to as many empty levels that are spread over fewer than ten atoms.", "run_times": ["r²SCAN and HSE06 on the channel's crystal (8 atoms): 8 s on 16 vCPUs (Intel Xeon).", "melt, quench and vibrations of the glass with PET-MAD, 6 runs (102 atoms): 1,487 to 1,581 s each on 4 vCPUs (AMD EPYC).", "r²SCAN relaxation of the glass in the DFT code, 6 runs (102 atoms): 207 to 460 s each on 16 vCPUs (AMD EPYC).", "levels of the glass in the DFT code, once with HSE06 and twice with dielectric-dependent PBE0, 6 runs (102 atoms): 228 to 411 s each on 16 vCPUs (AMD EPYC).", "melt and quench of the insulator on the channel with PET-MAD, 10 runs (276 atoms): 1,084 to 2,004 s each on 16 vCPUs (AMD EPYC).", "r²SCAN relaxation of the stack in the DFT code, 10 runs (372 atoms): 209 to 361 s each on 16 vCPUs (AMD EPYC)."]}